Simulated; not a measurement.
{"formula": "Sc2PdSi3", "space_group": "Fmmm", "property": "optical response and colour of a metal", "method": {"name": "r²SCAN", "program": "dft", "known_error": "In our tests on 21 metals, its reflectance near 633 nm missed the measured one by 4 percentage points in the median, but by 19 to 28 in copper, TiN and AuAl₂, and in an earlier test by 38 in VN."}, "notes": ["The spectrum is that of independent particles, without local fields or spin–orbit coupling. The free electrons' damping isn't calculated, but taken as 0.1 eV. The transitions between bands are smeared by 0.1 eV, and their lifetimes, which would smooth peaks and dips, are left out.", "A reflectance is a flat surface's at normal incidence, and the colour is that of its mirror reflection in daylight. They and ε are means over polarisations. The film is free-standing and has that mean ε, and the sunlight is AM1.5G. The sphere is far smaller than the wavelength, and a value for a range is a mean over photon energy.", "The lowest plasmon is taken as the first energy at which ε₁ rises through zero with an ε₂ under 2, or under 5 if that zero is sharp. The strongest peak of energy loss can lie far higher. Over 8 eV ε₁ often grazes zero, so the plasmon can be many eV wide, and another zero could have counted. Its energy hasn't been tested against measurement."], "values": {"unscreened_plasma_energy_of_free_electrons_eV": 3.31, "least_unscreened_plasma_energy_over_polarisations_eV": 3.2, "polarisation_of_plasmon_and_onset": "none, as they are those of the mean ε", "lowest_plasmon_eV": 15.69, "interband_onset_eV": null, "reflectance_percent": {"450 nm": 47, "550 nm": 51, "633 nm": 51, "650 nm": 51}, "permittivity_at_633_nm": {"ε1": 6.8, "ε2": 22}, "interband_ε2": {"0.5 eV": 33, "0.75 eV": 29, "1 eV": 19, "1.25 eV": 16, "1.5 eV": 18, "2 eV": 21, "3 eV": 14, "5 eV": 9.3}, "colour_CIELAB": {"L*": 77, "a*": -2, "b*": 4, "C*": 4}, "sunlight_absorbed_by_an_opaque_piece_percent": 49, "daylight_through_a_10_nm_film_percent": 22, "width_of_hyperbolic_range_eV": 0.0, "absorption_of_a_small_sphere_in_water_um2_per_um3": {"400 to 700 nm": 13, "700 to 1350 nm": 5.7}, "mean_interband_ε2_from_800_to_2500_nm": 22}, "structure": {"cell": {"a": 7.509, "b": 7.97, "c": 13.823}, "sites": [["Sc", "8f", 0.25, 0.25, 0.25], ["Sc", "8g", 0.2439, 0, 0], ["Pd", "8i", 0, 0, 0.3326], ["Si", "8i", 0, 0, 0.1652], ["Si", "16m", 0, 0.2503, 0.0829]], "relaxed_in": "r²SCAN", "starting_structure": "a calculated one from the Alexandria database"}, "ground_state": {"method": "r²SCAN", "program": "dft", "energy_above_hull_meV_per_atom": 40, "magnetic_order": "none"}, "notes_on_the_results": {"notes": ["The free electrons' plasma energy is 3.31 eV (3.2 along a, 3.5 along b and 3.2 along c). The mean ε₁ first rises through zero at 1.00 eV, but with an ε₂ of 21 that is too damped to count as a plasmon. The lowest zero that is sharp, or has little loss, is the plasmon at 15.69 eV.", "Up to 8 eV, the mean ε₂ of the transitions between bands has a local peak of 22 at 1.8 eV. It is already over 1 at 0.3 eV, the lowest energy that is looked at, so no onset is given. A clear window, in which it stays under 1 just above the plasmon, is looked for only where the plasmon lies under 5 eV.", "At 633 nm, by axis, ε is 10 + 15i along a, 7.7 + 25i along b and 2.8 + 25i along c. Depending on the polarisation, it reflects 44% along a, 53% along b and 56% along c, a contrast of 12 points.", "The absorption of a small sphere of it in water has no strong, clear peak between 0.5 and 5 eV, but rises to 51 μm² per μm³ by 5 eV. The sphere's plasmon needs ε₁ near −3.5 and a small ε₂.", "From 4.37 eV to 5.74 eV, ε₁ is negative for one polarisation and positive for another, and that is the widest of several such stretches. But to count as hyperbolic it has to be larger in size than ε₂ in both, and no such range is 0.05 eV wide. Within that stretch it comes nearest at 5.00 eV, where ε is 1.5 + 7.6i along a, −2.1 + 11i along b and −2.0 + 9.8i along c."]}, "run_times": {"this_property": ["r²SCAN single point with independent-particle optics (12 atoms, 288 k-points, 144-point k-mesh for the optics, 145 bands, k·p interpolation between the k-points): 84 s on 4 vCPUs (AMD EPYC)."]}}